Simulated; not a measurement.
{"formula": "BeSiAs2", "space_group": "I-42d", "property": "surface energy and band edges", "of": {"face": "(1 0 1)", "terminations": ["As, with Be at 0.60 Å beneath it as cut", "Be, with As at 0.52 Å beneath it as cut"]}, "method": {"name": "r²SCAN on a slab, with HSE06 for the band edges that are marked so", "program": "dft", "known_error": "We haven't tested such a face's values against measurement."}, "notes": ["The surface stress is rough: in our test on one face of a metal, it went from 0.8 to 1.9 N/m with the mesh and the thickness.", "The cut breaks 9.4 Be–As (2.26 Å) and 3.1 Si–As (2.36 Å) bonds per nm², for the two new faces together.", "The slab's two sides differ, so its energy and stress are their means, and any pair of numbers is in the order of the terminations.", "The slab is bare and stoichiometric. A learned potential (PET-OMat) chose its cut and starting positions, from which r²SCAN relaxed it, with its middle held. A reconstruction may have been missed.", "The remaining notes are on the crystal's structure and ground state.", "The gap in r²SCAN is typically 20 to 30% too narrow, by our tests."], "caution": "Some of these results are doubtful; see the notes after them.", "values": {"mean_surface_energy_J_per_m2": 1.31, "ionisation_energy_eV": null, "electron_affinity_eV": null, "mean_tensile_surface_stress_averaged_over_directions_N_per_m": 2.4, "outer_atoms_move_out_from_slab_middle_A": [{"As": -0.04}, {"Be": -0.7}]}, "structure": {"cell": {"a": 5.334, "c": 10.646}, "sites": [["Be", "4a", 0, 0, 0], ["Si", "4b", 0, 0, 0.5], ["As", "8d", 0.2331, 0.25, 0.125]], "relaxed_in": "r²SCAN", "starting_structure": "a calculated one from the Materials Project", "slab": {"atoms": 40, "thickness_A": 23.8, "surface_cell": {"a": 5.33, "b": 6.52, "gamma": 114.1}}}, "ground_state": {"method": "r²SCAN", "program": "dft", "energy_above_hull_meV_per_atom": 0, "magnetic_order": "none"}, "notes_on_the_results": {"notes": ["Once relaxed, the slab seems to have an electric field inside, which tilts its levels from one face to the other. So its levels are unreliable, and aren't given as values.", "Relaxing moves Be atoms by up to 1.0 Å, so the values are of a face that has rearranged, and may no longer end as it was cut.", "The slab has no gap, because its faces have states of their own or charge passes between them. Moments or a larger reconstruction could open a gap and lower the energy.", "Another cut of this face gives 1.15 J/m², as the mean of its two sides.", "Another cut of this face gives 1.17 J/m²."]}, "run_times": {"this_property": ["The learned potential PET-OMat, first guess at the structure, which DFT may not use (8 atoms): 8 s on 4 vCPUs (AMD EPYC).", "The learned potential PET-OMat, screening and relaxations of candidate slabs, 3 runs (at most 128 atoms): from 39 s (1 face) to 3.1 min (13 faces) on 16 vCPUs, summing to 4.7 min.", "r²SCAN relaxation in a fixed cell, 11 runs (cell with vacuum): from 18 s (24 atoms, 9 k-points, 5 steps) to 2.2 min (80 atoms, 12 k-points, 6 steps) on 16 vCPUs (AMD EPYC), summing to 11 min.", "r²SCAN single point, 24 runs: from 12 s (16 atoms, 126 k-points) to 3.8 min (80 atoms, 54 k-points, cell with vacuum) on 16 vCPUs (AMD EPYC), summing to 21 min.", "r²SCAN single point, 7 runs: from 12 s (8 atoms, 96 k-points) to 2.6 min (8 atoms, 1,386 k-points) on 4 vCPUs, summing to 5.5 min.", "r²SCAN single point with band energies, 4 runs (cell with vacuum): from 61 s (40 atoms, 25 k-points, bands at 20 k-points) to 2.4 min (80 atoms, 18 k-points, bands at 18 k-points) on 16 vCPUs (AMD EPYC), summing to 7.2 min.", "r²SCAN single point with band energies, 2 runs (8 atoms, bands at 1 k-point): 6 s (75 k-points) and 9 s (5×5×5 k-mesh) on 4 vCPUs.", "HSE06 single point with band energies (8 atoms, 5×5×5 k-mesh, bands at 2 k-points): 26 s on 16 vCPUs (AMD EPYC).", "HSE06 single point, 5 runs (cell with vacuum): from 4.8 min (24 atoms, 9 k-points) to 22 min (48 atoms, 6 k-points) on 16 vCPUs (AMD EPYC), summing to 62 min.", "Together these used 29 vCPU-hours.", "These runs were for 6 cuts of its faces together."]}}